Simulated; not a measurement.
{"formula": "Ba2Mg2As2O", "space_group": "P6_3/mmc", "property": "orbital make-up of the electronic states", "method": {"name": "r²SCAN+rVV10, with Löwdin's projections of the states", "program": "our DFT code", "known_error": "In our tests on 61 crystals, our DFT code and VASP agreed within 0.05 eV on a centre and 1 point on a share nine times in ten, but another choice of orbitals often changes a share by 10 to 60% of itself, and typically moves a centre by 0.1 eV, or by 0.3 for an early metal's d and 0.7 for a metal's p."}, "notes": ["Our DFT code projects the states on free atoms' orbitals, made orthogonal by Löwdin's method, and our own script averages over energy, so counts and shares are approximate.", "A shell's centre is the mean energy of the middle 80% of its filled states, over all its element's atoms, and its marks are the means around their 10% and 90% points. Its count includes its share of the bonds, so a formally empty shell has one too.", "What a shell has below the lowest energy that is counted, as in the 2s bands of N, O and F, is left out, so its count can be short.", "Energies are from the valence-band top, and states are counted down to −12 eV, or −17 for Ba 5p and As 4s. A shell may have gaps between its marks, so its centre is a mean and needn't be a level. Weight in a distant band can pull a mark far out, and the centre too.", "The shares of the highest filled and the lowest empty state are means over any states that are degenerate with them. Those within 0.3 eV can differ, since a flatter band nearby can outweigh that state.", "The rest of the states lies in shells that aren't named, such as most elements' outer s, or in no orbital, as between the atoms. Most metals' empty p shells aren't projected on, so their neighbours' counts and shares take in part of that weight.", "The empty d shell of Ba is projected on for the shares, and not for the counts.", "The d shell of Ba is wide enough to take in part of the neighbours' states, so its weight in the filled states can be too high.", "These states are calculated without spin–orbit coupling, which would split Ba 5p.", "The remaining notes are on the crystal's structure and ground state.", "The gap in r²SCAN+rVV10 is typically 20 to 30% too narrow, by our tests."], "structure": {"cell": {"a": 4.533, "c": 19.442}, "sites": [["Ba", "2a", 0, 0, 0], ["Ba", "2b", 0, 0, 0.25], ["Mg", "4f", "1/3", "2/3", 0.1472], ["As", "4f", "1/3", "2/3", 0.6104], ["O", "2c", "1/3", "2/3", 0.25]], "relaxed_in": "r²SCAN+rVV10", "starting_structure": "a calculated one from the Open Quantum Materials Database"}, "values": {"filled_shells": {"Ba 5p": {"electrons_per_atom": 5.9, "centre_eV": -12.55, "lower_mark_eV": -12.9, "upper_mark_eV": -11.5}, "As 4s": {"electrons_per_atom": 1.8, "centre_eV": -9.29, "lower_mark_eV": -9.9, "upper_mark_eV": -8.7}, "As 4p": {"electrons_per_atom": 4.9, "centre_eV": -1.19, "lower_mark_eV": -2.6, "upper_mark_eV": -0.4}, "O 2p": {"electrons_per_atom": 5.4, "centre_eV": -2.95, "lower_mark_eV": -4.3, "upper_mark_eV": -1.7}}, "shares_within_0.3_eV_of_the_valence_band_top_percent": {"As 4p": 86, "O 2p": 5, "Ba 5d": 4, "the rest": 5}, "shares_within_0.3_eV_of_the_conduction_band_bottom_percent": {"Ba 5d": 76, "As 4p": 8, "As 4s": 1, "the rest": 14}, "shares_of_the_highest_filled_state_percent": {"As 4p": 87, "O 2p": 6, "As 4s": 1, "the rest": 6}, "shares_of_the_lowest_empty_state_percent": {"Ba 5d": 77, "As 4p": 6, "As 4s": 2, "the rest": 15}}, "ground_state": {"method": "r²SCAN+rVV10", "program": "our DFT code", "energy_above_hull_meV_per_atom": 67, "magnetic_order": "none"}, "notes_on_the_results": {"notes": ["The highest energy at which Ba 5p holds most of the states is −11.65 eV, and the next band begins 1.80 eV above that."]}, "run_times": {"this_property": ["Our DFT code, r²SCAN+rVV10 single point with density of states, 2 runs (14 atoms, 147 k-points, 588-point k-mesh for the density of states): 17 to 21 s each on 16 vCPUs (AMD EPYC).", "Of these, the runs added for the analysis of the shells (methods run: r²SCAN+rVV10) used 4.5 vCPU-minutes.", "Of these, the runs added for the analysis of the band edges (methods run: r²SCAN+rVV10) used 5.6 vCPU-minutes.", "A calculation may also rest on runs that weren't added for it."]}}